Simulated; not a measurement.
{"subject": "a clean grain boundary", "material": "Rh (fcc)", "boundary": "Σ53 (6-41)[11-2] symmetric tilt boundary", "method": "Plane-wave PAW DFT in our DFT code, at 0 K, without vibrations or spin–orbit coupling. The cell is a periodic bicrystal of 90 atoms, with two equivalent boundaries about 12 Å apart. r²SCAN relaxed its atoms (to 0.01 eV/Å, from a shaken start in place of the program's test for saddles) and its third vector, with the other two held at r²SCAN's bulk lattice. The boundary's energy is the bicrystal's excess over the perfect crystal, on the same k-points in the plane. The work of separation is the energy to part one boundary into two faces in the same repeat, so it has no plastic work and no larger reconstruction. The faces are as the cut leaves them, and may keep part of the boundary. r²SCAN relaxed the faces on a coarser mesh, and their energy is on the bicrystal's. The values in PBEsol and RPBE are single points on r²SCAN's structures, scaled evenly to each method's own bulk volume. The bicrystal's mesh has 64 k-points, a Gaussian smearing of 0.15 eV is extrapolated to none, and the smooth cutoff's middle is 450 eV in r²SCAN, 450 eV in PBEsol and 450 eV in RPBE. The search for lower electronic states was on for these energies.", "search": "Potentials only proposed the structures. 4,041 trials, many with annealing, varied the grains' slide and the boundary's number of atoms, in repeats of up to 2 coincidence cells. Most ran on the learned potential NEP89, and the learned potential PET-MAD ranked the best. The first two searches, which were independent, did not end on the same energy. r²SCAN relaxed 5 candidates, and this is the lowest that ended soundly, or the simplest within 0.003 J/m² plus 0.7% of it. The cut is the weakest that the potential found among 77 flat and wavy ones.", "lab_check": "This sort missed its lab check, of clean boundaries in metals. The median of three of our higher-energy boundaries stood for a polycrystal. The energies were measured hot, and ours are at 0 K. Works of separation are unchecked.", "our_tests": "These are of samples from all our crystals. Of 62 boundaries searched again, about three times as long and from other seeds, 4 fell by 3 to 5% in energy and no other by over 1%. In 30, grains 1.7 times as thick changed the energy by 1.3% on average (at most 6.5%), and the excess volume by 0.03 Å (10% of its mean). Relaxing 13 again, with no symmetry and the program's own tolerances and test for saddles, left 12 within 0.5%, while one grain of the other transformed. On six, VASP's r²SCAN was within 3% of our DFT code's in the work of separation, and in the energy within 4%, or 0.003 J/m² for a twin of 0.02.", "geometry": {"relation": "The upper grain is the lower one turned by 180° about the boundary's normal.", "disorientation_deg": 27.5, "lower_grain's_directions": {"x": "[11-2]", "y": "[7 13 10]"}, "r²SCAN_lattice_constants_A": [3.801, 3.801, 3.801], "in_series": ["symmetric tilt about [11-2], at 27.5° (the tilt angle, which is 0° on (1-10))"]}, "boundary_energy_J_m2": {"r²SCAN": 1.498, "PBEsol": 1.638, "RPBE": 1.336}, "work_of_separation_J_m2": {"r²SCAN": 4.0, "PBEsol": 4.37, "RPBE": 3.16}, "agreement": "The methods agree on the sign of the boundary's energy, and span 20% of r²SCAN's value. The methods agree on the sign of the work of separation, and span 30% of r²SCAN's value.", "r²SCAN_form": {"about": "A bond joins atoms within 3.24 Å. An atom is disturbed if its nearest shells, of twelve or more atoms, lie, as a root mean square, over a tenth of the shortest bond from their places in either grain. A hole's radius is the distance from its middle to the nearest nucleus. Counts are for one boundary.", "excess_volume_A3_per_A2": 0.3, "repeat_in_coincidence_cells": 1, "repeat's_area_A2": 52.6, "the_boundary's_plane_is": "a glide plane", "disturbed_atoms_per_nm2": 30.4, "net_bonds_missing_per_nm2": 19.0, "bonds_cut_in_separation_per_nm2": 41.8, "shortest_distances_A": {"bicrystal": {"Rh–Rh": 2.45}, "bulk": {"Rh–Rh": 2.69}}, "roomiest_hole's_radius_A": {"bicrystal": 2.06, "bulk": 1.9}}, "r²SCAN_sites": {"about": "The 12 most disturbed of the boundary's unlike sites, and then the bulk's.", "columns": ["element", "height_over_the_boundary_A", "in_each_repeat", "bonds", "shortest_bond_A", "mean_bond_A", "voronoi_volume_A3", "bader_charge_e"], "rows": [["Rh", 0.62, 2, 10, 2.54, 2.63, 14.2, -0.03], ["Rh", 0.6, 2, 10, 2.45, 2.6, 13.5, -0.02], ["Rh", 1.07, 2, 11, 2.63, 2.82, 16.5, 0.02], ["Rh", 0.66, 2, 12, 2.64, 2.73, 14.5, -0.01], ["Rh", 0.93, 2, 11, 2.61, 2.77, 15.6, 0.01], ["Rh", 1.82, 2, 11, 2.45, 2.65, 13.6, -0.02], ["Rh", 1.89, 2, 11, 2.54, 2.66, 14.0, -0.02], ["Rh", 2.5, 2, 11, 2.6, 2.7, 14.7, 0.02], ["Rh", 2.34, 2, 11, 2.58, 2.69, 14.4, 0.02], ["Rh", 2.07, 2, 12, 2.54, 2.71, 13.9, 0.0], ["Rh", 3.05, 2, 12, 2.53, 2.68, 13.5, -0.01], ["Rh", 3.4, 2, 12, 2.59, 2.7, 13.9, 0.01], ["Rh", "bulk", null, 12, 2.69, 2.69, 13.7, 0.0]]}, "r²SCAN_other_forms": [{"repeat_in_coincidence_cells": 1, "boundary_energy_J_m2": 1.534, "excess_volume_A3_per_A2": 0.31}, {"repeat_in_coincidence_cells": 2, "boundary_energy_J_m2": 1.555, "excess_volume_A3_per_A2": 0.32}], "r²SCAN_structure": {"about": "The relaxed bicrystal, in Cartesian Å. One boundary lies at z = 12.05, and the other at about 0.", "cell": [[4.655, 0.0, 0.0], [-1.552, 11.296, 0.0], [0.0, 0.0, 24.094]], "atoms": ["Rh 1.19 4.78 0.60", "Rh 0.41 0.25 0.62", "Rh 2.66 7.01 0.66", "Rh 2.02 2.33 0.93", "Rh -0.36 9.07 1.07", "Rh 3.49 4.43 1.82", "Rh 1.17 11.17 1.89", "Rh 0.34 6.68 2.07", "Rh 4.30 2.03 2.34", "Rh 1.94 8.77 2.50", "Rh 1.16 4.10 3.05", "Rh -1.16 10.84 3.14", "Rh 2.69 6.31 3.40", "Rh 1.96 1.69 3.65", "Rh -0.39 8.44 3.84", "Rh 3.49 3.80 4.33", "Rh 1.16 10.54 4.46", "Rh 0.37 5.98 4.70", "Rh 4.29 1.37 4.98", "Rh 1.94 8.12 5.15", "Rh 1.17 3.49 5.60", "Rh -1.17 10.24 5.76", "Rh 2.72 5.65 6.02", "Rh 1.95 1.06 6.29", "Rh -0.39 7.81 6.45", "Rh 3.49 3.18 6.90", "Rh 1.14 9.93 7.07", "Rh 0.40 5.31 7.34", "Rh 4.27 0.76 7.59", "Rh 1.94 7.50 7.72", "Rh 1.16 2.85 8.21", "Rh -1.19 9.61 8.39", "Rh 2.74 4.98 8.64", "Rh 1.94 0.45 8.91", "Rh -0.39 7.19 9.00", "Rh 3.49 2.53 9.55", "Rh 1.13 9.26 9.71", "Rh 0.43 4.62 9.98", "Rh 4.26 0.12 10.16", "Rh 1.94 6.87 10.22", "Rh 1.14 2.22 10.98", "Rh 3.41 8.97 11.12", "Rh 2.77 4.29 11.39", "Rh 0.36 11.05 11.43", "Rh -0.41 6.52 11.44", "Rh 1.92 6.52 12.65", "Rh 2.69 11.05 12.67", "Rh 0.45 4.29 12.70", "Rh 1.09 8.97 12.98", "Rh 3.46 2.22 13.11", "Rh -0.38 6.87 13.87", "Rh 1.94 0.12 13.94", "Rh 2.76 4.62 14.12", "Rh -1.20 9.26 14.39", "Rh 1.16 2.53 14.54", "Rh 1.94 7.19 15.09", "Rh 4.26 0.45 15.19", "Rh 0.41 4.98 15.45", "Rh 1.14 9.61 15.70", "Rh 3.49 2.85 15.88", "Rh -0.39 7.50 16.37", "Rh 1.94 0.76 16.51", "Rh 2.73 5.31 16.75", "Rh -1.18 9.93 17.02", "Rh 1.16 3.18 17.20", "Rh 1.94 7.81 17.64", "Rh 4.28 1.06 17.81", "Rh 0.39 5.65 18.07", "Rh 1.15 10.24 18.33", "Rh 3.49 3.49 18.50", "Rh -0.39 8.12 18.94", "Rh 1.96 1.37 19.12", "Rh 2.70 5.98 19.39", "Rh -1.17 10.54 19.63", "Rh 1.17 3.80 19.77", "Rh 1.94 8.44 20.26", "Rh 4.29 1.69 20.44", "Rh 0.36 6.31 20.69", "Rh 1.17 10.84 20.96", "Rh 3.49 4.10 21.05", "Rh -0.38 8.77 21.60", "Rh 1.97 2.03 21.75", "Rh 2.67 6.68 22.02", "Rh -1.16 11.17 22.20", "Rh 1.16 4.43 22.27", "Rh 1.97 9.07 23.03", "Rh -0.31 2.33 23.17", "Rh 0.33 7.01 23.44", "Rh 2.74 0.25 23.47", "Rh 3.51 4.78 23.49"]}, "notes_on_the_results": {"doubts": ["In r²SCAN the cleaved cell is spin-polarised."]}, "run_times": ["search for the boundary's low forms, on the learned potential NEP89 (in LAMMPS) and the learned potential PET-MAD, 4 runs: 477 to 1,328 s each on 16 vCPUs (AMD EPYC).", "r²SCAN relaxation of the bulk, in our DFT code (1 atoms): 15 s on 16 vCPUs (AMD EPYC).", "r²SCAN relaxation of one form of the boundary, with single points of it and of the perfect crystal, in our DFT code, 3 runs (90 atoms): 456 to 578 s each on 16 vCPUs (AMD EPYC).", "r²SCAN relaxation of one form of the boundary, with single points of it and of the perfect crystal, in our DFT code, 2 runs (176 to 178 atoms): 543 to 1,260 s each on 32 vCPUs (AMD EPYC).", "r²SCAN single points of the bicrystal and the perfect crystal, in our DFT code, 2 runs (90 atoms): 1,130 to 1,517 s each on 16 vCPUs (AMD EPYC).", "search for the weakest cut, on the learned potential PET-MAD (90 atoms): 124 s on 16 vCPUs (AMD EPYC).", "r²SCAN relaxation and single point of the cleaved cell, in our DFT code (90 atoms): 8,949 s on 32 vCPUs (Intel Xeon).", "PBEsol relaxation of the bulk, in our DFT code (1 atoms): 12 s on 16 vCPUs (AMD EPYC).", "PBEsol single points of the bicrystal and the perfect crystal, in our DFT code (90 atoms): 586 s on 16 vCPUs (Intel Xeon).", "PBEsol single point of the cleaved cell, in our DFT code (90 atoms): 662 s on 32 vCPUs (AMD EPYC).", "RPBE relaxation of the bulk, in our DFT code (1 atoms): 13 s on 16 vCPUs (AMD EPYC).", "RPBE single points of the bicrystal and the perfect crystal, in our DFT code (90 atoms): 646 s on 16 vCPUs (AMD EPYC).", "RPBE single point of the cleaved cell, in our DFT code (90 atoms): 801 s on 32 vCPUs (AMD EPYC).", "r²SCAN single points of the bicrystal and the perfect crystal, in our DFT code (178 atoms): 4,021 s on 32 vCPUs (AMD EPYC)."]}